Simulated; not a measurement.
{"formula": "AgCuZnSnSe4", "space_group": "I-4", "property": "piezoelectric response", "method": {"name": "r²SCAN+rVV10, from the Berry phases and stresses of strained cells, the Born charges and the vibrations at Γ, at 0 K, with the response to a field in r²SCAN", "program": "dft", "known_error": "In our tests of r²SCAN on three crystals like wurtzite, d₃₃ was 2 to 20% from the measured one, and a soft crystal's coefficients, or those whose electrons' and atoms' parts largely cancel, can be much further off."}, "notes": ["The coefficients are the independent ones of one domain, in Voigt's notation, with x along a and y in the plane of a and b. e is for a held strain, and d for a free crystal.", "The values leave out spin–orbit coupling.", "The remaining notes are on the crystal's structure and ground state.", "The ground state's two gaps alone don't show whether spin–orbit coupling has inverted the bands.", "r²SCAN+rVV10 puts Cu's and Ag's filled d levels too high, so such a compound's gap is typically 0.6 to 1.1 eV too narrow, and can close."], "caution": "Some of these results are doubtful; see the notes after them.", "structure": {"cell": {"a": 5.806, "c": 11.521}, "sites": [["Ag", "2a", 0, 0, 0], ["Cu", "2c", 0, 0.5, 0.25], ["Zn", "2b", 0, 0, 0.5], ["Sn", "2d", 0, 0.5, 0.75], ["Se", "8g", 0.2257, 0.2497, 0.3726]], "relaxed_in": "r²SCAN+rVV10", "starting_structure": "a calculated one from the Open Quantum Materials Database"}, "values": {"largest_longitudinal_e_C_per_m2": null, "largest_longitudinal_d_pC_per_N": null, "largest_shear_d_pC_per_N": null, "size_of_hydrostatic_d_pC_per_N": null, "largest_longitudinal_g_mV_m_per_N": null, "largest_thickness_coupling_k2_percent": null, "largest_shear_thickness_coupling_k2_percent": null, "largest_clamped_film_e31f_C_per_m2": null, "largest_harvesting_figure_GPa": null, "e_C_per_m2": null, "d_pC_per_N": null}, "ground_state": {"method": "r²SCAN+rVV10", "program": "dft", "energy_above_hull_meV_per_atom": 21, "magnetic_order": "none"}, "notes_on_the_results": {"notes": ["The numbers that follow are only as calculated, and are too unsure to count as results. In r²SCAN+rVV10 the least direct gap is only 0.11 eV, which is too small for us to rely on the response to a field. The response to a field didn't converge with the k-points. The DFT code puts the error of ε∞ at 12.", "Piezoelectric stress coefficients, with x along a and y in the plane of a and b: e₁₄ = −0.18, e₁₅ = −0.03, e₃₁ = −0.03 and e₃₆ = −0.08 C/m². Strain coefficients, for a free crystal, as calculated but too unsure to count: d₁₄ = −6.6, d₁₅ = −1.2, d₃₁ = −1.1 and d₃₆ = −2.8 pC/N.", "Elastic constants, with the atoms free and no field: C₁₁ = 78.3, C₁₂ = 54.4, C₁₃ = 54.2, C₃₃ = 78.3, C₄₄ = 26.7, C₆₆ = 29.2 and C₁₆ = 0.9 GPa.", "The longitudinal e is largest in size along (x, y, z) = (0.63, 0.51, 0.58), at −0.17 C/m². Of that, +0.72 comes from the electrons with the atoms held, and −0.89 from the atoms' shifts.", "A plate's most nearly longitudinal thickness vibration has a coupling k² of up to 0.2%, with the plate's normal along (x, y, z) = (0.64, 0.50, 0.58). Along it, the static permittivity with the cell held is 14.6, and the stiffness against stretching is 99 GPa. A shear thickness vibration's k² is up to 0.9%, with the normal along (x, y, z) = (0.77, 0.64, 0.00). Its motion is along (x, y, z) = (0.00, 0.00, 1.00), with an e of 0.18 C/m² in size and a stiffness at zero field of 26.7 GPa. The static permittivity along that normal is 14.7.", "In a film that its substrate holds in the plane, the transverse coefficient e₃₁,f, which is the charge on its faces for a stretch in the plane, is up to 0.19 C/m² in size, with the film's normal along (x, y, z) = (0.64, 0.48, 0.60). With that normal, e₃₁,f is +0.19 C/m² for a stretch along (x, y, z) = (−0.33, −0.54, 0.77), against +0.13 for one across that. Of the +0.19, −0.61 comes from the electrons with the atoms held, and +0.80 from the atoms' shifts. The harvesting figure e₃₁,f²/ε is up to 0.3 GPa, with the normal along (x, y, z) = (0.63, 0.48, 0.60), where the film's relative permittivity is 14.7.", "In size, the largest longitudinal d is 3.2 pC/N, along (x, y, z) = (0.65, 0.49, 0.58). The largest voltage coefficient g of a plate with electrodes on its faces, which is d over the free crystal's permittivity, both along its normal, is 24.6 mV m/N, along (x, y, z) = (0.65, 0.49, 0.58). The largest shear coefficient of any cut is 6.7 pC/N in size, with the field along (x, y, z) = (0.09, 1.00, 0.00), and the shear in the plane normal to the field. The crystal isn't polar, so an equal pressure on all sides gives no polarisation.", "The electrons' and the atoms' parts largely cancel, so e and the figures that follow from it are rough."]}, "run_times": {"this_property": ["r²SCAN+rVV10 finite-difference Γ-point phonons with their ground state (8 atoms, 200 k-points): 7.2 min on 16 vCPUs (Intel Xeon).", "r²SCAN DFPT permittivity and Born charges with their ground state (8 atoms, 200 k-points, 800-point k-mesh for the field's response in a reduced basis): 3.4 min on 16 vCPUs (AMD EPYC).", "r²SCAN DFPT permittivity and Born charges with their ground state (8 atoms, 800 k-points, 3,840-point k-mesh for the field's response in a reduced basis): 12 min on 32 vCPUs (AMD EPYC).", "r²SCAN+rVV10 single point with Berry-phase polarisation, 5 runs (8 atoms, 8×8×8 k-mesh): 45 s to 2.0 min each on 16 vCPUs (AMD EPYC), summing to 7.6 min.", "Together these used 11 vCPU-hours."]}}